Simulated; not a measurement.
{"formula": "CaV2O4", "space_group": "R3m", "property": "relaxed structure and formation energy", "method": {"name": "r²SCAN+U (U = 1 eV on V)", "program": "dft", "known_error": "On oxides and halides with a U in our tests, it missed measured formation enthalpies by 0.03 eV per atom and volumes by 1% on average. Its competing phases and elements may have used any of our builds. Put on one zero, their energies agreed within 0.13 meV per atom in nine of ten, but about one magnetic run in fifty ended in another state."}, "notes": ["A learned potential took the relaxation's first steps, and DFT finished it. No distortion of lower symmetry was looked for, except any that an order of spins or orbitals brings, so the crystal may be unstable against one.", "The hull is built from a list of measured and predicted phases of these elements, in the same method. Most of those were relaxed by a learned potential and then loosely by DFT, which in a few left the potential's cell as it was.", "The energies of the metals with a U, and of O₂, F₂ and Cl₂, each have a shift that is fitted to measured formation enthalpies.", "A label such as Ca1 counts that element's sites, in the structure's order.", "The formation energy is relative to fcc Ca, V's fitted energy and O₂'s fitted energy.", "Its gap is called direct or indirect in the zone of the magnetic cell, which is twice as large as the crystal's primitive cell and folds its bands.", "In our tests on oxides, the gap in r²SCAN with a U missed measured ones by 0.5 eV on average, and was about as often too wide as too narrow.", "r²SCAN+U can choose the wrong magnetic order, or give one to a crystal that really has none."], "caution": "Some of these results are doubtful; see the notes after them.", "values": {"formation_energy_eV_per_atom": -2.673, "energy_above_hull_meV_per_atom": 136, "band_gap_eV": 1.21, "gap_is_direct": false, "least_direct_gap_eV": 1.27, "density_g_per_cm3": 4.04, "volume_Å3_per_atom": 12.08, "magnetic_order": "antiferromagnetic", "kind_of_order_is_decided_in_this_method": true, "net_moment_μB_per_formula_unit": 0.0, "dimensions_of_bonding": 3, "is_polar": true, "nearest_neighbours_Å": {"V–O": 1.94, "Ca–O": 2.17}, "neighbours": {"Ca1": "6 O (3 at 2.24 and 3 at 2.28 Å) [CaO₆ octahedron, angles 75 to 102°]", "Ca2": "4 O (3 at 2.17 and 1 at 2.20 Å) [CaO₄ tetrahedron, angles 103 to 115°]", "V1": "4 O (3 at 1.95 and 1 at 1.98 Å) [VO₄ tetrahedron, angles 106 to 113°]", "V2": "6 O at 1.94 to 2.25 Å [VO₆ octahedron, uneven bonds, angles 82 to 95°]", "O1 and O4": "3 V at 1.95 to 2.09 Å and 1 Ca at 2.20 to 2.28 Å", "O2": "4 V (1 at 1.98 and 3 at 2.25 Å)", "O3": "2 V at 1.94 Å (101° apart) and 2 Ca at 2.17 and 2.24 Å"}, "shortest_distances_of_other_pairs_Å": {"V–V": 3.0, "Ca–V": 3.13, "Ca–Ca": 3.59}, "lowest_mixture_of_other_formulas": [{"formula": "V2O3", "space_group": "C2/c", "share_of_atoms": 0.714, "formation_energy_eV_per_atom": -2.517, "structure_is_from": "the Materials Project"}, {"formula": "CaO", "space_group": "Fm-3m", "share_of_atoms": 0.286, "formation_energy_eV_per_atom": -3.293, "structure_is_from": "the Materials Project"}], "energy_above_that_mixture_meV_per_atom": 65}, "measured": ["Measured on CaV2O4 (calcium ferrite type, Pnma): optical gap 0.07 eV (polycrystal, onset of interband conductivity, optical conductivity).", "Measured on CaV2O4 (calcium ferrite type, Pnma): optical gap 0.07 eV (polycrystal, optical conductivity).", "Measured on CaV2O4 (Pnma): optical gap 0.07 eV (onset of optical conductivity, optical conductivity from reflectivity).", "Measured on CaV2O4 (Pnma): volume 10.54 Å³/atom (diffraction)."], "structure": {"cell": {"a": 6.105, "c": 15.719}, "sites": [["Ca", "3a", 0, 0, 0], ["Ca", "3a", 0, 0, 0.3758], ["V", "3a", 0, 0, 0.6201], ["V", "9b", 0.1695, 0.8305, 0.8327], ["O", "3a", 0, 0, 0.2357], ["O", "3a", 0, 0, 0.7458], ["O", "9b", 0.1481, 0.8519, 0.1016], ["O", "9b", 0.1701, 0.8299, 0.5715]], "relaxed_in": "r²SCAN+U (U = 1 eV on V)", "before_relaxation": {"source": "a calculated one from the Materials Project", "space_group": "R3m", "cell": {"a": 6.216, "c": 15.854}, "sites": [["Ca", "3a", 0, 0, 0], ["Ca", "3a", 0, 0, 0.377], ["V", "3a", 0, 0, 0.62], ["V", "9b", 0.1699, 0.8301, 0.8327], ["O", "3a", 0, 0, 0.2366], ["O", "3a", 0, 0, 0.7468], ["O", "9b", 0.1484, 0.8516, 0.1005], ["O", "9b", 0.1706, 0.8294, 0.5715]]}}, "notes_on_the_results": {"notes": ["Through its 6 O, Ca1 shares edges with 6 V, and corners with 3 Ca (Ca–O–Ca 109°) and 3 V. Through its 4 O, Ca2 shares corners with 3 Ca (Ca–O–Ca 109°) and 9 V. Through its 4 O, V1 shares corners with 3 Ca and 9 V (V–O–V 125 to 127°). Through its 6 O, V2 shares edges with 2 Ca and 4 V, and corners with 3 Ca and 3 V (V–O–V 125 to 127°).", "The crystal lies 136 meV per atom above another structure of this formula, one from the Materials Project in space group P2_1/c. That structure has a formation energy of −2.810 eV per atom and 10.6 Å³ per atom, and is listed with 28 atoms in its primitive cell. On its own mesh of k-points, that structure's gap is 1.4 eV in r²SCAN+U (a full calculation may find another magnetic order, and a gap that differs by about 1 eV).", "In its magnetic order, a distortion strains the crystal by up to 0.5% and shifts atoms by up to 0.03 Å, which is averaged out in the structure that is given.", "Occupations of the d shells' natural orbitals, out of 1 for each spin, with U = 1 eV on V: V1, majority 0.98 × 2, 0.22 × 2, 0.21 and minority 0.17, 0.16 × 2, 0.09, 0.08; V2, majority 0.98, 0.97, 0.30, 0.22, 0.15 and minority 0.23, 0.20, 0.11, 0.08, 0.07.", "The electrons with a U may settle in several states, and this is the lowest that a search found in this cell."]}, "run_times": {"relaxation_and_ground_state": ["The learned potential PET-OMat, first guess at the structure, which DFT may not use (14 atoms): 10 s on 4 vCPUs (Intel Xeon).", "r²SCAN+U single point, 12 runs: from 9 s (14 atoms, 4×4×4 k-mesh, light settings) to 43 s (14 atoms, 6×6×6 k-mesh, spin-polarised) on 4 vCPUs (AMD EPYC), summing to 4.7 min.", "r²SCAN+U single point, 5 runs (28 atoms, spin-polarised): from 12 s (32 k-points, light settings) to 38 s (120 k-points) on 16 vCPUs (AMD EPYC), summing to 99 s.", "r²SCAN+U search for the lowest filling of the orbitals, 2 runs (spin-polarised, light settings): 29 s (28 atoms, 8 k-points) and 92 s (14 atoms, 16 k-points) on 4 vCPUs (AMD EPYC).", "r²SCAN+U relaxation, 3 runs (spin-polarised, 6 steps): from 14 s (14 atoms, 4×4×4 k-mesh) to 25 s (28 atoms, 24 k-points) on 16 vCPUs (AMD EPYC), summing to 59 s.", "r²SCAN+U single point with band energies, 2 runs (28 atoms, 120 k-points, spin-polarised): 65 s (bands at 76 k-points) and 66 s (bands at 49 k-points) on 16 vCPUs (AMD EPYC).", "Together these used 1.7 vCPU-hours."]}}